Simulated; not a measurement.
{"formula": "BaAg2AuZn", "space_group": "Imm2", "property": "orbital make-up of the electronic states", "method": {"name": "r²SCAN, with Löwdin's projections of the states", "program": "our DFT code", "known_error": "In our tests on 61 crystals, our DFT code and VASP agreed within 0.05 eV on a centre and 1 point on a share nine times in ten, but another choice of orbitals often changes a share by 10 to 60% of itself, and typically moves a centre by 0.1 eV, or by 0.3 for an early metal's d and 0.7 for a metal's p."}, "notes": ["Our DFT code projects the states on free atoms' orbitals, made orthogonal by Löwdin's method, and our own script averages over energy, so counts and shares are approximate.", "A shell's centre is the mean energy of the middle 80% of its filled states, over all its element's atoms, and its marks are the means around their 10% and 90% points. Its count includes its share of the bonds, so a formally empty shell has one too.", "In our tests against measurement (in arXiv:1505.05245 and arXiv:2007.11150), r²SCAN put the d states of Zn and Cd 1.6 to 3.2 eV too high.", "Energies are from the Fermi level, and states are counted down to −12 eV, or −17 for Ba 5p and Zn 3d. A shell may have gaps between its marks, so its centre is a mean and needn't be a level. Weight in a distant band can pull a mark far out, and the centre too.", "Densities of states are of both spins, and are converged to about 5%, except beside narrow peaks and in dips. Those at the Fermi level are averaged over about 0.1 eV, so beside a steep edge they take in its tail.", "The empty d shell of Ba is projected on for the shares, and not for the counts.", "The d shell of Ba is wide enough to take in part of the neighbours' states, so its weight at the Fermi level can be too high.", "These states are calculated without spin–orbit coupling, which would split Au 5d and Ba 5p."], "caution": "Some of these results are doubtful; see the notes after them.", "structure": {"cell": {"a": 4.575, "b": 4.633, "c": 11.333}, "sites": [["Ba", "2a", 0, 0, 0], ["Ag", "2a", 0, 0, 0.3739], ["Ag", "2b", 0, 0.5, 0.7469], ["Au", "2a", 0, 0, 0.6168], ["Zn", "2b", 0, 0.5, 0.2436]], "relaxed_in": "r²SCAN", "starting_structure": "a calculated one from the Alexandria database"}, "values": {"filled_shells": {"Ba 5p": {"electrons_per_atom": 6.0, "centre_eV": -13.95, "lower_mark_eV": -14.0, "upper_mark_eV": -13.8}, "Ag 4d": {"electrons_per_atom": 9.9, "centre_eV": -4.91, "lower_mark_eV": -5.8, "upper_mark_eV": -3.6}, "Au 5d": {"electrons_per_atom": 9.8, "centre_eV": -4.61, "lower_mark_eV": -5.8, "upper_mark_eV": -3.4}, "Zn 3d": {"electrons_per_atom": 10.0, "centre_eV": -7.5, "lower_mark_eV": -7.6, "upper_mark_eV": -7.2}}, "states_at_the_fermi_level_per_eV_per_atom": 0.49, "mean_states_per_eV_per_atom_in_ranges_from_the_fermi_level": {"−1.5 to 0 eV": 0.29, "−0.3 to 0 eV": 0.4, "0 to 0.3 eV": 0.5, "0 to 1.5 eV": 0.55}, "shares_at_the_fermi_level_percent": {"Ba 5d": 34, "Ag 4d": 3, "Au 5d": 2, "the rest": 61}, "states_at_the_fermi_level_per_eV_per_atom_of_its_element": {"Ba 5d": 0.82, "Ag 4d": 0.036, "Au 5d": 0.06, "Zn 3d": 0.005}}, "ground_state": {"method": "r²SCAN", "program": "our DFT code", "energy_above_hull_meV_per_atom": 71, "magnetic_order": "none"}, "notes_on_the_results": {"notes": ["Within 1.5 eV of the Fermi level the density of states, per eV and atom and averaged over about 0.1 eV, is highest (0.74) at +1.00 eV. Within 1.5 eV of the Fermi level it is lowest (0.22) at −0.65 eV.", "The rest of the states lies in shells that aren't named, such as most elements' outer s, or in no orbital, as between the atoms. At the Fermi level it is so large that the named shells are a poor description. Most metals' empty p shells aren't projected on, so their neighbours' counts and shares take in part of that weight."]}, "run_times": {"this_property": ["Our DFT code, r²SCAN single point with density of states, 2 runs (5 atoms, 9×9×9 k-mesh, 16×16×16 k-mesh for the density of states): 35 to 37 s each on 16 vCPUs (AMD EPYC).", "Of these, the runs added for the analysis of the shells (methods run: r²SCAN) used 9.3 vCPU-minutes.", "Of these, the runs added for the analysis of the Fermi level (methods run: r²SCAN) used 9.9 vCPU-minutes.", "A calculation may also rest on runs that weren't added for it."]}}